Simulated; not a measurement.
{"formula": "GaZr4Se8", "space_group": "R-3m", "property": "plasma frequency and Fermi velocity", "method": {"name": "r²SCAN+rVV10", "program": "The DFT code and BoltzTraP2 26.3.1", "known_error": "In our tests on 28 metals, its plasma frequencies missed the measured ones by 13% in the median and were mostly too high, most of all in the magnets Fe and FeSn, at 1.7 and 2.6 times the measured."}, "notes": ["BoltzTraP2 interpolated the bands from 515 irreducible k-points. The sums over the Fermi surface are at 300 K, without spin–orbit coupling. The plasma frequency is Drude's, unscreened. All electrons are taken to have one mean free path λ, which isn't calculated. Correlations that make electrons heavier are left out."], "values": {"plasma_frequency_eV": 2.11, "rms_fermi_velocity_1e5_m_per_s": 3.55, "resistivity_times_mean_free_path_1e-16_ohm_m2": 41.5, "lowest_plasma_frequency_eV": 0.84, "highest_plasma_frequency_eV": 2.51, "resistivity_times_mean_free_path_along_best_axis_1e-16_ohm_m2": 29.6, "resistivity_times_mean_free_path_along_worst_axis_1e-16_ohm_m2": 214}, "structure": {"cell": {"a": 7.514, "c": 20.455}, "sites": [["Ga", "3a", 0, 0, 0], ["Zr", "3b", 0, 0, 0.5], ["Zr", "9d", 0.5, 0, 0.5], ["Se", "6c", 0, 0, 0.2444], ["Se", "18h", 0.1663, 0.8337, 0.5793]], "relaxed_in": "r²SCAN+rVV10", "starting_structure": "a calculated one from the Alexandria database"}, "ground_state": {"method": "r²SCAN+rVV10", "program": "dft", "energy_above_hull_meV_per_atom": 42, "magnetic_order": "none"}, "notes_on_the_results": {"notes": ["The plasma frequency is 2.51 eV in the ab plane and 0.84 along c, with a root mean square of 2.11. On their own k-mesh, these sums have 0.35 states per eV and atom at the Fermi level.", "The resistivity times λ is 29.6 × 10⁻¹⁶ Ω m² in the ab plane and 214 along c, with a harmonic mean of 41.5."]}, "run_times": {"this_property": ["r²SCAN+rVV10 single point with band energies, 7 runs (13 atoms, 162 k-points): from 9 s (bands at 32 k-points) to 36 s (bands at 515 k-points) on 16 vCPUs (AMD EPYC), summing to 2.9 min.", "BoltzTraP2, band interpolation and Boltzmann transport, 4 runs (13 atoms): from 2 s (4 bands, 32 irreducible k-points) to 6 s (5 bands, 515 irreducible k-points) on 4 vCPUs (AMD EPYC), summing to 13 s.", "Together these used 47 vCPU-minutes."]}}